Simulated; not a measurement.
{"formula": "Cu6Sn5", "space_group": "C2/c", "property": "relaxed structure and ground state", "method": {"name": "revPBE+D3", "program": "dft", "in_general": "The crystal is relaxed with density functional theory in a plane-wave PAW code, using revPBE+D3, with spin. That is revPBE, a GGA functional, with the D3(BJ) correction for dispersion forces. DFT starts from a learned potential's guess (PET-MAD or PET-OMat) where that lies near the starting structure, and from the starting structure too where the guess goes far. A few collinear magnetic orders are tried wherever a moment survives, and the relaxation keeps the starting symmetry unless such an order lowers it. All this is at 0 K, for perfectly ordered crystals, without zero-point energy, spin–orbit coupling or a Hubbard U."}, "structure": {"cell": {"a": 10.868, "b": 7.204, "c": 9.719, "beta": 98.69}, "sites": [["Cu", "4a", 0, 0, 0], ["Cu", "4e", 0, 0.1581, 0.25], ["Cu", "8f", 0.1017, 0.4695, 0.2033], ["Cu", "8f", 0.1935, 0.0052, 0.8893], ["Sn", "4e", 0, 0.7959, 0.25], ["Sn", "8f", 0.1083, 0.337, 0.4728], ["Sn", "8f", 0.2153, 0.1531, 0.1416]], "relaxed_in": "revPBE+D3", "starting_structure": "a measured one from the Crystallography Open Database", "before_relaxation": {"space_group": "C2/c", "cell": {"a": 11.036, "b": 7.288, "c": 9.841, "beta": 98.81}, "sites": [["Cu", "4a", 0, 0, 0], ["Cu", "4e", 0, 0.1667, 0.25], ["Cu", "8f", 0.1, 0.4862, 0.2], ["Cu", "8f", 0.1959, 0.0069, 0.8917], ["Sn", "4e", 0, 0.8057, 0.25], ["Sn", "8f", 0.1083, 0.3472, 0.4666], ["Sn", "8f", 0.2116, 0.1667, 0.1442]]}}, "values": {"volume_Å3_per_atom": 17.09, "density_g_per_cm3": 8.61, "formation_energy_eV_per_atom": 0.028, "band_gap_eV": 0.0, "magnetic_order": "none"}, "measured": ["Measured at an unlisted temperature: a = 11.036 Å, b = 7.288 Å, c = 9.841 Å and β = 98.81° (Larsson et al., Acta Crystallographica B, 1994; COD 2101211). The relaxed volume is 3.8% smaller. In the measured cell, the relaxed fractional coordinates put every atom within 0.13 Å of its measured place."], "notes_on_the_results": {"notes": ["Relaxed Cu₆Sn₅: space group C2/c, 22 atoms in the primitive cell, 17.09 Å³ per atom, 8.61 g/cm³", "Neighbours: Cu1 has 4 Cu (2 at 2.50 and 2 at 2.68 Å) and 6 Sn (2 at 2.73, 2 at 2.76 and 2 at 2.84 Å). Cu2 has 6 Cu (2 at 2.57, 2 at 2.60 and 2 at 2.68 Å) and 5 Sn (1 at 2.61, 2 at 2.64 and 2 at 2.71 Å). Cu3 and Cu4 have 3 Cu at 2.50 to 2.60 Å and 6 Sn at 2.65 to 2.81 Å. Sn1 and Sn2 have 7 Cu at 2.61 to 2.84 Å and 4 Sn at 3.24 to 3.42 Å. Sn3 has 7 Cu at 2.65 to 2.76 Å and 3 Sn (1 at 3.27 and 2 at 3.28 Å).", "Formation energy: 0.028 eV per atom, from fcc Cu (space group Fm-3m) and white Sn (space group I4_1/amd; revPBE+D3 puts this form 96 meV per atom lower than grey Sn).", "Magnetism: no moments. No lower state came from starting with parallel spins.", "Band gap (revPBE+D3): none, so it is a metal. The density of states at the Fermi level, averaged over about 0.1 eV, is 0.33 per eV per atom."]}, "run_times": {"this_calculation": ["The learned potential PET-MAD, first guess at the structure, which DFT may not use (22 atoms): 21 s on 4 vCPUs (Intel Xeon).", "revPBE+D3 single point, 2 runs (22 atoms): 60 s (30 k-points, spin-polarised) and 63 s (96 k-points, light settings) on 4 vCPUs (Intel Xeon).", "revPBE+D3 single point, 3 runs (22 atoms): from 11 s (96 k-points, spin-polarised, light settings) to 44 s (256 k-points) on 16 vCPUs, summing to 70 s.", "revPBE+D3 relaxation, 2 runs (22 atoms): 15 s (100 k-points, 5 steps) and 34 s (256 k-points, 4 steps) on 16 vCPUs (AMD EPYC).", "revPBE+D3 single point with band energies (22 atoms, 120 k-points, bands at 182 k-points): 2.0 min on 16 vCPUs (Intel Xeon).", "s-dftd3, D3 dispersion energies at several volumes (22 atoms): 1 s on 4 vCPUs (AMD EPYC).", "Together these used 73 vCPU-minutes."]}}